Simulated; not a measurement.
{"formula": "NaLa2(CO3)3F", "space_group": "P-6m2", "property": "Seebeck coefficient against doping and temperature", "of": {"carriers": "electrons"}, "method": {"name": "Boltzmann equation at a constant relaxation time, on r²SCAN's bands with spin–orbit coupling", "program": "The DFT code and BoltzTraP2 26.3.1", "known_error": "In our only tests with gaps over 1 eV in r²SCAN, on three oxides and TiCoSb, whose gaps reach 2.2 eV, it fell short of all 14 measured coefficients, typically by a third. Our checks add no k-points between the lines that a note describes, so a value can occasionally be off by several times what they show, above all where many bands cross near an edge, as in a supercell."}, "notes": ["Each mass is that of one parabolic band with as many electrons and the same conductivity or Seebeck coefficient.", "The values without an axis are for grains of all orientations side by side.", "While one sign of carrier conducts, the coefficient depends on how the relaxation time changes with energy, and not on its length. The second set of values has scattering in proportion to the density of states, which in doped crystals missed measurements by more, nearly always falling short, and sometimes had the wrong sign.", "Doping only moves the Fermi level in the static crystal's bands, which is crude at 10²¹ per cm³. Phonon drag and polarons are left out, and whether the crystal can be so doped or so heated isn't calculated.", "The remaining notes are on the crystal's structure and ground state.", "The gap in r²SCAN is typically 20 to 30% too narrow, by our tests."], "caution": "Some of these results are doubtful; see the notes after them.", "values": {"net_doping_per_cm3": [1e+18, 1e+19, 1e+20, 1e+21], "seebeck_coefficient_microvolt_per_K": {"300 K": [-655, -457, -262, -91], "600 K": [-762, -564, -366, -174], "900 K": [-828, -630, -432, -236]}, "seebeck_coefficient_with_scattering_by_density_of_states_microvolt_per_K": {"300 K": [-592, -394, -199, -25], "600 K": [-707, -509, -311, -116], "900 K": [-775, -577, -378, -181]}, "seebeck_coefficient_by_axis_microvolt_per_K": {"a": {"300 K": [-660, -462, -268, -97], "600 K": [-765, -567, -369, -176], "900 K": [-826, -627, -429, -232]}, "c": {"300 K": [-644, -446, -251, -78], "600 K": [-756, -558, -360, -170], "900 K": [-835, -637, -439, -246]}}, "conductivity_over_relaxation_time_1e18_per_ohm_m_s": {"300 K": [0.0044, 0.044, 0.41, 2.6], "600 K": [0.0014, 0.014, 0.14, 1.1], "900 K": [0.00066, 0.0066, 0.065, 0.58]}, "conductivity_over_relaxation_time_by_axis_1e18_per_ohm_m_s": {"a": {"300 K": [0.0044, 0.044, 0.41, 2.7], "600 K": [0.0015, 0.015, 0.14, 1.2], "900 K": [0.00068, 0.0068, 0.067, 0.6]}, "c": {"300 K": [0.0045, 0.045, 0.42, 2.4], "600 K": [0.0014, 0.013, 0.13, 1.0], "900 K": [0.00062, 0.0061, 0.061, 0.54]}}, "fermi_level_above_the_conduction_band_bottom_eV": {"300 K": [-0.14, -0.08, -0.02, 0.06], "600 K": [-0.37, -0.25, -0.13, -0.01], "900 K": [-0.64, -0.46, -0.28, -0.1]}, "conductivity_mass_in_electron_masses": {"300 K": [6.4, 6.4, 6.8, 11], "600 K": [20, 20, 20, 25], "900 K": [43, 43, 43, 49]}, "seebeck_mass_in_electron_masses": {"300 K": [3.5, 3.5, 3.5, 3.2], "600 K": [4.0, 4.0, 4.0, 3.8], "900 K": [4.5, 4.5, 4.5, 4.4]}, "highest_power_factor_over_relaxation_time_1e10_W_per_m_K2_s": {"300 K": 3.4, "600 K": 3.5, "900 K": 3.2}, "doping_at_that_power_factor_per_cm3": {"300 K": 3e+20, "600 K": 8e+20, "900 K": 1e+21}, "seebeck_coefficient_at_that_power_factor_microvolt_per_K": {"300 K": -181, "600 K": -196, "900 K": -236}, "gap_of_these_bands_eV": 4.27}, "structure": {"cell": {"a": 5.099, "c": 8.657}, "sites": [["Na", "1a", 0, 0, 0], ["La", "2h", "1/3", "2/3", 0.2749], ["C", "1b", 0, 0, 0.5], ["C", "2i", "2/3", "1/3", 0.1938], ["O", "3k", 0.1456, 0.8544, 0.5], ["O", "6n", 0.8119, 0.1881, 0.1964], ["F", "1c", "1/3", "2/3", 0]], "relaxed_in": "r²SCAN", "starting_structure": "a calculated one from the Open Quantum Materials Database"}, "ground_state": {"method": "r²SCAN", "program": "dft", "energy_above_hull_meV_per_atom": 0, "magnetic_order": "none"}, "notes_on_the_results": {"notes": ["The electrons are so heavy that they may hop rather than move in bands, which the calculation assumes.", "The bands have a gap of 4.27 eV, against a gap of 4.27 eV without spin–orbit coupling. r²SCAN puts empty f bands too low and filled ones too high, so these results would be unreliable if the narrow f bands of La lay near a band edge, which this calculation doesn't tell.", "Within 0.3 eV of their bottom, the conduction bands have minima at Γ (one valley), at K (2 valleys, in one spin–orbit branch, 0.17 eV higher), at M (3 valleys, in one spin–orbit branch, 0.21 eV higher), at A (one valley, 0.25 eV higher) and further off at other points. Valleys with a barrier of under 15 meV between them count as one. Where the coupling parts the spins, a valley that is named for a point may lie beside it. Where two bands cross, the interpolation can make the crossing look like a valley.", "The sums count the calculated bands' states within 1.2 eV of the band edges, with BoltzTraP2's limit on the Fermi function's argument (fd._FD_XMAX) set to 60. For the second set, our script finds the mean squared velocity at each energy in bins of 0.005 meV, on up to eight randomly shifted k-meshes.", "BoltzTraP2 interpolated the bands from 121 k-points that symmetry leaves distinct, and misses further points near the edges by about 1 meV. The crystal's lattice planes lie up to 8.7 Å apart, so each k-point near a band edge was put on a line of 20 across the zone, at right angles to those planes. As a check, the sums were repeated with lines of half as many, and with a Fourier series that is smoother from one line to the next, each time with other random shifts. That changes the given tables of Seebeck coefficients and conductivities by 1% or less, with a coefficient's size taken as at least 86 μV/K and at most 500.", "The highest power factor is sought among the dopings of 10¹⁷ to 10²¹ per cm³ that give the coefficient the carriers' own sign, and leave the Fermi level within 0.5 eV of the gap. At 900 K it is still rising at one of those limits."]}, "run_times": {"this_property": ["r²SCAN+SOC single point with band energies, 2 runs (16 atoms, 75 k-points): 12 s (bands at 30 k-points) and 15 s (bands at 29 k-points) on 16 vCPUs (AMD EPYC).", "r²SCAN+SOC single point with band energies (16 atoms, 75 k-points, bands at 88 k-points): 1.9 min on 4 vCPUs (Intel Xeon).", "BoltzTraP2, band interpolation and Boltzmann transport, 3 runs (16 atoms, 36 bands): from 50 s (66 irreducible k-points) to 54 s (121 irreducible k-points) on 4 vCPUs (AMD EPYC), summing to 2.6 min.", "BoltzTraP2, band interpolation and search for valleys (16 atoms, 36 bands, 39 irreducible k-points): 3 s on 4 vCPUs (AMD EPYC).", "Together these used 25 vCPU-minutes."]}}